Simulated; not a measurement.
{"material": "amorphous Si₀.₇Al₀.₃O₁.₈₅ on 4H-SiC", "family": "amorphous insulators on GaN and silicon carbide", "design": {"channel": "4H-SiC", "host": "Si", "guest": "Al", "share": 0.3, "nitrogen": 0}, "what": "band alignment of amorphous Si₀.₇Al₀.₃O₁.₈₅ on 4H-SiC(0001)", "method": "The line-up is the mean of 10 stacks in r²SCAN, and the insulator's edges are the median of 6 vibrating cells in dielectric-dependent PBE0. All were quenched with the learned potential PET-MAD. The channel's edges are HSE06's, with spin–orbit coupling. The code is our DFT code, but for the channel's lattice and spin–orbit shift and the permittivity, which are VASP's. The interfaces are abrupt, with no interlayer. A stack has a gap if r²SCAN gives it over 0.3 eV at its one k-point. The others are averaged in, and the barriers are unsound if they are the majority. The optical permittivity is from r²SCAN in VASP.", "check_against_measurements": {"summary": "Barriers for holes were compared with 18 photoemission values from three groups, mostly of simple oxides on GaN. A change of insulator within one group's values was 0.63 eV off, against 1.03 eV for predicting no change, but among the metal oxides alone it was hardly better than predicting no change. Barriers for electrons failed the same check (1.6 eV off, no better than no change), and oxynitrides, the interface's own dipole and the other properties are unchecked.", "properties": {"barrier for holes": {"bar": "missed, with an error in a change of 0.63 eV, where 0.5 was allowed and predicting no change gives 1.03", "least_change_taken_as_resolved": "0.65 eV"}}, "failed": {"barrier for electrons": "an error in a change of 1.63 eV, against a bar of 0.50 and 1.60 for predicting no change"}}, "known_limit": "Against 12 measured cases on GaN and SiC, ten of this method's conduction edges were within about 0.8 eV, as often high as low. MgO's was about 3 eV too low, and that of an oxide of Al and Ti 1.5 eV too high. So a change in the barrier for electrons between insulators was no better than predicting none.", "caveats": ["By our own rule, a cell is partly crystallised if its cations' strongest Bragg peak is over half a perfect crystal's. Glassy ones have 0.15 to 0.4 of it, and some lie between.", "The hybrid's gaps of these glasses can miss those of real films by about 2 eV either way. Silica's is 9.9 eV against a measured 8.9 (Afanas'ev and Stesmans, 2000), and MgO's barriers on GaN are 2.3 eV for holes and 0.1 for electrons, against a measured 1.2 and 2.8 (Supardan and colleagues, 2019)."], "against_photoemission": "This very pair wasn't compared. In the check's SiO₂ on 4H-SiC, the insulator's conduction edge over the channel's valence edge is 0.13 eV above one group's measured value, and the barrier for holes is 0.88 eV above one group's measured value. This design may miss by another amount.", "percent_of_stacks_with_a_gap": 100.0, "channel_gap_ev": 3.137, "values": {"electron_barrier_ev": 2.415, "hole_barrier_ev": 3.386, "insulator_gap_ev": 8.938, "density_g_cm3": 2.286, "optical_permittivity": 2.199}, "standard_errors_of_sampling": {"electron_barrier_ev": 0.178, "hole_barrier_ev": 0.195, "insulator_gap_ev": 0.065, "density_g_cm3": 0.044, "optical_permittivity": 0.028}, "partly_crystallised_but_counted_with_the_rest": {"stacks": "0 of 10", "cells_of_the_glass": "0 of 6"}, "definitions": "The barrier for holes is the channel's valence edge less the insulator's, and that for electrons is the insulator's conduction edge less the channel's. By our own rule, the glass's valence edge passes over one filled level for every 20 anions, which in oxides usually puts it 0.2 to 0.7 eV under the highest, and with nitrogen can put it further. Its conduction edge passes over up to as many empty levels that are spread over fewer than ten atoms.", "run_times": ["r²SCAN and HSE06 on the channel's crystal in our DFT code (8 atoms): 8 s on 16 vCPUs (Intel Xeon).", "melt, quench and vibrations of the glass with PET-MAD, 6 runs (114 atoms): 998 to 3,211 s each on 4 vCPUs (AMD EPYC, Intel Xeon).", "r²SCAN relaxation of the glass in our DFT code, 6 runs (114 atoms): 89 to 119 s each on 16 vCPUs (AMD EPYC).", "levels of the glass in our DFT code, once with HSE06 and twice with dielectric-dependent PBE0, 6 runs (114 atoms): 182 to 553 s each on 16 vCPUs (AMD EPYC).", "melt and quench of the insulator on the channel with PET-MAD, 10 runs (294 atoms): 1,124 to 1,945 s each on 16 vCPUs (AMD EPYC).", "r²SCAN relaxation of the stack in our DFT code, 10 runs (390 atoms): 142 to 563 s each on 16 vCPUs (AMD EPYC, Intel Xeon)."]}